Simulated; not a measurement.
{"formula": "Ca3PdSb3", "space_group": "C2/m", "property": "plasma frequency and Fermi velocity", "method": {"name": "r²SCAN+rVV10", "program": "The DFT code and BoltzTraP2 26.3.1", "known_error": "In our tests on 28 metals, its plasma frequencies missed the measured ones by 13% in the median and were mostly too high, most of all in the magnets Fe and FeSn, at 1.7 and 2.6 times the measured."}, "notes": ["BoltzTraP2 interpolated the bands from 431 irreducible k-points. The sums over the Fermi surface are at 300 K, without spin–orbit coupling. The plasma frequency is Drude's, unscreened. All electrons are taken to have one mean free path λ, which isn't calculated. Correlations that make electrons heavier are left out."], "structure": {"cell": {"a": 11.522, "b": 4.537, "c": 14.843, "beta": 106.55}, "sites": [["Ca", "4i", 0.0438, 0, 0.3898], ["Ca", "4i", 0.0707, 0, 0.9148], ["Ca", "4i", 0.2569, 0, 0.2309], ["Pd", "4i", 0.2609, 0, 0.602], ["Sb", "4i", 0.3421, 0, 0.9204], ["Sb", "4i", 0.3629, 0, 0.4498], ["Sb", "4i", 0.4531, 0, 0.759]], "relaxed_in": "r²SCAN+rVV10", "starting_structure": "a calculated one from the Alexandria database"}, "values": {"plasma_frequency_eV": 2.39, "rms_fermi_velocity_1e5_m_per_s": 3.86, "resistivity_times_mean_free_path_1e-16_ohm_m2": 36.7, "lowest_plasma_frequency_eV": 1.66, "highest_plasma_frequency_eV": 2.89, "resistivity_times_mean_free_path_along_best_axis_1e-16_ohm_m2": 27.7, "resistivity_times_mean_free_path_along_worst_axis_1e-16_ohm_m2": 73.3}, "ground_state": {"method": "r²SCAN+rVV10", "program": "dft", "energy_above_hull_meV_per_atom": 66, "magnetic_order": "none"}, "notes_on_the_results": {"notes": ["The plasma frequency is 2.89 eV at 9° from [10−1], 2.47 along b and 1.66 at 6° from [101], with a root mean square of 2.39. On their own k-mesh, these sums have 0.39 states per eV and atom at the Fermi level.", "The resistivity times λ is 27.7 × 10⁻¹⁶ Ω m² at 7° from [10−1], 31.3 along b and 73.3 at 8° from [101], with a harmonic mean of 36.7."]}, "run_times": {"this_property": ["r²SCAN+rVV10 single point with band energies, 5 runs (14 atoms, 144 k-points): from 20 s (bands at 69 k-points) to 72 s (bands at 431 k-points) on 16 vCPUs, summing to 3.9 min.", "BoltzTraP2, band interpolation and Boltzmann transport, 3 runs (14 atoms, 5 bands): from 2 s (69 irreducible k-points) to 4 s (431 irreducible k-points) on 4 vCPUs (AMD EPYC), summing to 8 s.", "Together these used 63 vCPU-minutes."]}}